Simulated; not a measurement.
{"material": "Ruddlesden–Popper Sr₄Ti₃O₁₀, as a (001) film clamped to the lattice of SrMoO₃", "wanted": "its permittivity, soft modes and gap, as a capacitor's dielectric", "series": ["Ruddlesden–Popper Srₙ₊₁TiₙO₃ₙ₊₁, as a (001) film clamped to the lattice of SrMoO₃: n changes", "Ruddlesden–Popper Sr₄Ti₃O₁₀, as a (001) film clamped to the lattice of an electrode: the electrode changes"], "method": "Plane-wave PAW DFT in VASP 6.6.1 (a patched build, r10), at 0 K and without spin, in a neutral periodic cell, Sr₈Ti₆O₂₀. It has a cutoff of 600 eV, mostly the GW potentials, a correction for Pulay stress, and 16 k-points, moved a quarter of a step off Γ. The learned potential PET-MAD searched for distortions from 33 shaken starts, and PBEsol relaxed its lowest 2 minima and went on from the lowest. Each functional relaxed the atoms and the lattice itself, and went on downhill wherever a vibration at Γ was unstable, alone or with a strain, whose stiffness was taken from the learned potential. So only distortions with this cell's period were tried. The film is a bulk cell with no surfaces, which can stretch and shear out of its plane. Its strain is counted from the stress-free cell's lattice in the same functional, made tetragonal at its own volume, and is positive in tension. The electrode gives only its lattice, which is relaxed in that functional without spin. The misfit is between the two crystals' lattices, each averaged to its ideal phase's symmetry. Force constants are by central differences: along all 99 directions in PBEsol, and along the soft and polar ones (20 in r²SCAN+rVV10 and 23 in the LDA) in the others, with PBEsol's between the rest. Optical permittivities and Born charges are by perturbation theory, which VASP doesn't have for meta-GGAs. So each permittivity that is labelled r²SCAN+rVV10 has that functional's structure and forces, but PBEsol's optical part and Born charges on that structure. For fields of 1 MV/cm, the atoms are relaxed at fixed strain under the field's forces on their zero-field Born charges, with the symmetry that the field leaves. Gaps are on a finer mesh through Γ. A hybrid's is for the r²SCAN+rVV10 structure, as PBEsol's gap there plus the hybrid's change from it on a coarse mesh. The dielectric-dependent hybrid is PBE0 with its share of exact exchange set to 1 over PBEsol's mean optical permittivity there.", "definitions": "Permittivities are relative and at fixed strain, for one domain with classical ions at 0 K, and have no part from moving walls, hopping defects or carriers. a, b and c are the conventional axes of the ideal Ruddlesden–Popper structure, as this cell deforms them. Where it shears them, values along a, b and c are along the three perpendicular directions that lie nearest to them. A mean is a third of the trace. A numerical range is for every force constant being 0.1 eV/Å² stiffer or softer, and a permittivity is given as over a value where a direction that carries a dipole is too flat to resolve. The permittivity between two fields is the change in electric displacement over the change in field, each applied to the relaxed cell. An axis's soft mode is the lowest transverse vibration that gives at least a tenth of the ions' permittivity along it, or else the one that gives most. Where several give about a tenth, a slight change in the forces can change which that is. Even with no strain, a film's plane can split equal vibrations, and so their share. A negative frequency is an imaginary one. A polar distortion is one that allows a polarisation which the ions on their ideal sites wouldn't, and may be only a dopant's off-centring. Shifts are from the nearest ideal sites, less the anions' mean shift. Their polarisation has no part from the electrons, and includes that of the atoms that move around a dopant or vacancy, which isn't ferroelectricity. Space groups hold within 0.012 Å, and coordinations are Hoppe's effective ones. A cell's framework is the bonds of the cations on Ti's sites, up to 1.3 times each one's mean length. The cell counts as its phase while it keeps most of the ideal framework's bonds, gains few others, and keeps roughly its shape, so it may be tilted, distorted, or rebuilt around a dopant.", "known_errors": ["Against measurements, where the first method is judged by marks that were set beforehand. In these checks alone, a cell with any polar distortion counts as having a 1/ε of 0, since none of the measured crystals is ferroelectric.", "1/ε of titanates and KTaO₃ at room temperature, in r²SCAN+rVV10, PBEsol and the LDA: 5 values are off by a mean 46%, 61% and 32%, or with signs −43%, −61% and −12% (mark 20%). That misses. Scored again afterwards, with each polar cell's own permittivity: 5 values are off by a mean 36%, 42% and 32%, or with signs −33%, −41% and −12%.", "1/ε of rutile, titanates and BaZrO₃ under 50 K, in r²SCAN+rVV10, PBEsol and the LDA: 6 values are off by a mean 32%, 49% and 31%, or with signs −27%, −49% and −2.7% (mark 20%). That misses.", "1/ε between undoped oxides or their axes, in r²SCAN+rVV10, PBEsol and the LDA: 20 changes are off by 23%, 24% and 26% of their mean size (mark 50%); the sign is right in 20, 20 and 20 of 20 (mark 80%). That passes. Scored again afterwards, with each polar cell's own permittivity: 20 changes are off by 24%, 26% and 26% of their mean size; the sign is right in 20, 19 and 20 of 20.", "Whether a crystal, alloy or strained film is ferroelectric when cold, in r²SCAN+rVV10, PBEsol and the LDA: it's right in 17, 15 and 17 of 19 (mark 80%). That passes.", "Anatase's soft mode under strain, with no measurement on strained rutile, in r²SCAN+rVV10, PBEsol and the LDA: 3 changes are off by 113%, 121% and 62% of their mean size (mark 50%); the sign is right in 3, 3 and 3 of 3 (mark 100%). That misses.", "SrTiO₃'s permittivity between ±1 MV/cm at room temperature, from a fit that is probably extrapolated, and which of two directions in rutile a field lowers more, in r²SCAN+rVV10, PBEsol and the LDA: 1 value is off by 39%, 54% and 17%, or with signs 39%, 54% and 17% (mark 30%); the sign is right in 1, 1 and 1 of 1 (mark 100%). That misses.", "Undoped oxides' soft modes at room temperature, in r²SCAN+rVV10, PBEsol and the LDA: 11 values are off by a mean 17%, 27% and 15%, or with signs −14%, −27% and −9% (mark 15%). That misses.", "Lattice constants from rutile to RuO₂, IrO₂ and SnO₂, in r²SCAN+rVV10, PBEsol and the LDA: 6 changes are off by 10%, 17% and 16% of their mean size (mark 20%); the sign is right in 6, 6 and 6 of 6 (mark 100%). That passes.", "Undoped oxides' lattice constants at room temperature, in r²SCAN+rVV10, PBEsol and the LDA: 12 values are off by a mean 0.2%, 0.3% and 1.2%, or with signs −0.2%, −0.3% and −1.2% (mark 0.5%). That passes.", "Undoped oxides' optical permittivity, which for the first method is PBEsol's on its structure, in r²SCAN+rVV10, PBEsol and the LDA: 7 values are off by a mean 15%, 16% and 15%, or with signs 15%, 16% and 15% (mark 10%). That misses.", "Undoped oxides' gaps, mostly optical ones, in HSE06, the dielectric-dependent hybrid, r²SCAN+rVV10, PBEsol and the LDA: 18 values are off by a mean 8%, 6%, 29%, 42% and 40%, or with signs −2.6%, 3.0%, −29%, −42% and −40% (mark 10%); 11 changes are off by 38%, 20%, 38%, 48% and 43% of their mean size (mark 50%); the sign is right in 10, 11, 10, 9 and 10 of 11 (mark 80%). That passes.", "A ferroelectric cell's permittivity is that of one frozen domain. So a dopant or strain that makes it more polar can lower it here, and yet raise it at room temperature, by bringing the Curie point nearer. No such permittivity has a check against measurements.", "A finer k-mesh moved a soft mode's force constant by up to 0.1 eV/Å² in rutile, anatase and SrTiO₃, which is about 3% of a permittivity of 100, and 30% of one of 1,000. Equivalent axes can differ by as much. Four cases were repeated whole on finer meshes, which moved their gaps by under 1%.", "In the first 63 repeats in Quantum ESPRESSO, with other potentials, PBEsol's 1/ε differed by a median 3%. Soft crystals differed more: KTaO₃'s permittivity was about 330 here and 2,500 there, and BaO's 109 and 75.", "The learned potential slightly favours polar forms. Of the first 135 cells that were searched again from another seed, two ended lower, by 1 and 4 meV per formula unit. "], "doubts": ["Some of these results are doubtful; see the notes after them."], "static_permittivity_normal_to_the_film": {"r²SCAN+rVV10": 30.3, "PBEsol": 31.8, "LDA": 29.1}, "static_permittivity_along_a_b_c": {"r²SCAN+rVV10": [118, 118, 30.3], "PBEsol": [99.2, 99.2, 31.8], "LDA": [126, 126, 29.1]}, "mean_static_permittivity": {"r²SCAN+rVV10": 88.5, "PBEsol": 76.7, "LDA": 93.4}, "principal_static_permittivities": {"r²SCAN+rVV10": [30.3, 81.2, 154], "PBEsol": [31.8, 76.7, 122], "LDA": [29.1, 106, 145]}, "optical_permittivity_along_a_b_c": {"PBEsol on the r²SCAN+rVV10 structure": [5.46, 5.46, 5.47], "PBEsol": [5.44, 5.44, 5.45], "LDA": [5.54, 5.54, 5.5]}, "normal to the film": {"static_permittivity's_numerical_range": {"r²SCAN+rVV10": [29.9, 30.6], "PBEsol": [31.4, 32.5], "LDA": [28.8, 29.6]}, "permittivity_between_fields_of_±1_MV_per_cm": {"r²SCAN+rVV10": 30.2, "PBEsol": 31.8, "LDA": 29.1}, "polarisation_gained_in_each_field_uC_per_cm2": {"r²SCAN+rVV10": [2.59, 2.59], "PBEsol": [2.73, 2.73], "LDA": [2.49, 2.49]}, "energy_stored_in_each_field_J_per_cm3": {"r²SCAN+rVV10": [1.29, 1.29], "PBEsol": [1.36, 1.36], "LDA": [1.24, 1.24]}}, "soft_mode_along_a_b_c_per_cm": {"r²SCAN+rVV10": [101, 101, 180], "PBEsol": [115, 115, 173], "LDA": [114, 114, 181]}, "its_share_of_the_ions'_permittivity": {"r²SCAN+rVV10": [0.56, 0.56, 0.27], "PBEsol": [0.12, 0.12, 0.28], "LDA": [0.29, 0.29, 0.23]}, "the_cell's_lowest_and_highest_optical_vibration_per_cm": {"PBEsol": [48, 799]}, "gap_eV": {"r²SCAN+rVV10": 2.39, "PBEsol": 2.08, "LDA": 2.0, "HSE06": 3.53, "dielectric-dependent hybrid": 3.65}, "dielectric-dependent_hybrid's_share_of_exact_exchange": 0.183, "space_group": {"r²SCAN+rVV10": "Aea2, with a polar distortion", "PBEsol": "Aea2, with a polar distortion", "LDA": "Aea2, with a polar distortion"}, "a_b_c_A": {"r²SCAN+rVV10": [3.961, 3.961, 27.766], "PBEsol": [3.951, 3.951, 27.676], "LDA": [3.919, 3.919, 27.39]}, "angles_deg": {"r²SCAN+rVV10": [90.0, 90.0, 90.0], "PBEsol": [90.0, 90.0, 90.0], "LDA": [90.0, 90.0, 90.0]}, "volume_per_formula_unit_A3": {"r²SCAN+rVV10": 217.82, "PBEsol": 216.02, "LDA": 210.34}, "mean_polar_shift_of_Ti_along_a_b_c_A": {"r²SCAN+rVV10": [-0.076, -0.076, 0.0], "PBEsol": [-0.082, -0.082, 0.0], "LDA": [-0.066, -0.066, 0.0]}, "polarisation_of_the_ions'_shifts_by_formal_charges_uC_per_cm2": {"r²SCAN+rVV10": 14.3, "PBEsol": 16.0, "LDA": 13.3}, "mean_angle_at_the_anions_that_join_octahedra_deg": {"r²SCAN+rVV10": 175.0, "PBEsol": 172.7, "LDA": 172.7}, "as_a_film": {"normal_along_a_b_c": [0.0, 0.0, 1.0], "electrode's_a_A": {"r²SCAN+rVV10": [3.961], "PBEsol": [3.951], "LDA": [3.919]}, "strain_of_a_that_sets_the_plane_percent": {"r²SCAN+rVV10": [1.74], "PBEsol": [1.66], "LDA": [1.82]}, "mean_stress_in_the_plane_GPa": {"r²SCAN+rVV10": 4.4, "PBEsol": 3.5, "LDA": 4.7}, "energy_over_the_stress-free_cell_meV_per_formula_unit": {"r²SCAN+rVV10": 116.0, "PBEsol": 86.1, "LDA": 120.5}}, "what_explains_them_in_r²SCAN+rVV10": {"by_element": {"Sr": {"mean_bond_A": 2.716, "shortest_bond_A": 2.46, "coordination": 10.1, "largest_shift_A": 0.1, "mean_PBEsol_born_charge_along_a_b_c_e": [2.47, 2.47, 2.66]}, "Ti": {"mean_bond_A": 1.955, "shortest_bond_A": 1.891, "coordination": 5.8, "largest_shift_A": 0.12, "mean_PBEsol_born_charge_along_a_b_c_e": [6.5, 6.5, 6.24]}, "O": {"largest_shift_A": 0.06, "mean_PBEsol_born_charge_along_a_b_c_e": [-2.94, -2.94, -2.94]}}, "framework's_bonds": {"ideal": 36, "lost": 0, "new": 0}, "valence_edge": {"over_the_mean_potential_at_the_oxygen_cores_eV": 122.13, "elements'_shares": {"O": 0.99}}, "conduction_edge": {"over_the_mean_potential_at_the_oxygen_cores_eV": 124.52, "elements'_shares": {"Ti": 0.91, "O": 0.05}}}, "changes": {"from": "Ruddlesden–Popper Sr₄Ti₃O₁₀, as a (001) film at 0% biaxial strain", "1000 over the static permittivity normal to the film": {"r²SCAN+rVV10": 6.6, "PBEsol": 6.3, "LDA": 6.1, "methods_agree_on_the_sign": "yes"}, "1000 over the mean static permittivity": {"r²SCAN+rVV10": 5.9, "PBEsol": 11.0, "LDA": 3.9, "methods_agree_on_the_sign": "yes"}, "the permittivity between fields of ±1 MV/cm normal to the film": {"r²SCAN+rVV10": -7.6, "PBEsol": -8.0, "LDA": -6.4, "methods_agree_on_the_sign": "yes"}, "the gap, in eV": {"r²SCAN+rVV10": 0.12, "PBEsol": 0.2, "LDA": 0.12, "HSE06": 0.13, "dielectric-dependent hybrid": 0.2, "methods_agree_on_the_sign": "yes"}}, "r²SCAN+rVV10_structure": {"cell_A": [[3.961, 3.961, 0.0], [3.961, -3.961, 0.0], [-1.981, -1.981, -13.883]], "fractional_positions": {"Sr": "0.1964 0.4993 0.4038; 0.0584 0.5002 0.1370; 0.6964 0.0007 0.4038; 0.2926 0.9993 0.5962; 0.5584 0.9998 0.1370; 0.4214 0.0002 0.8630; 0.7926 0.5007 0.5962; 0.9214 0.4998 0.8630", "Ti": "0.3485 0.4999 0.7195; 0.1290 0.9999 0.2805; 0.8485 0.0001 0.7195; 0.9854 0.0000 0.0000; 0.6290 0.5001 0.2805; 0.4854 0.5000 0.0000", "O": "0.1155 0.2520 0.7215; 0.1162 0.7480 0.7228; 0.2982 0.5023 0.5809; 0.4405 0.4973 0.8610; 0.3934 0.2520 0.2772; 0.6155 0.2480 0.7215; 0.2173 0.0023 0.4191; 0.7982 0.9977 0.5809; 0.0796 0.9973 0.1390; 0.9405 0.0027 0.8610; 0.2571 0.2517 0.0008; 0.3940 0.7480 0.2785; 0.6162 0.7520 0.7228; 0.2564 0.7483 0.9992; 0.8940 0.7520 0.2785; 0.8934 0.2480 0.2772; 0.7173 0.4977 0.4191; 0.5796 0.5027 0.1390; 0.7564 0.7517 0.9992; 0.7571 0.2483 0.0008"}}, "notes_on_the_results": {"doubts": ["In r²SCAN+rVV10, PBEsol and the LDA the cell is polar, so its permittivity may be a frozen ferroelectric's, and far from that at room temperature.", "In r²SCAN+rVV10 a vibration is so flat that the space group, and the directions of any tilts or polarisation, aren't settled."]}, "run_times": ["a search with the learned potential PET-MAD, 3 runs (20 to 34 atoms): 86 to 131 s each on 16 vCPUs (Intel Xeon).", "PBEsol relaxation in VASP, 6 runs (34 atoms): 416 to 883 s each on 32 vCPUs (AMD EPYC, Intel Xeon).", "PBEsol forces on displaced atoms in VASP, 8 runs (34 atoms): 913 to 2,276 s each on 32 vCPUs (AMD EPYC, Intel Xeon).", "PBEsol relaxation in VASP (20 atoms): 813 s on 16 vCPUs (Intel Xeon).", "r²SCAN+rVV10 relaxation in VASP, 4 runs (34 atoms): 835 to 2,195 s each on 32 vCPUs (AMD EPYC, Intel Xeon).", "PBEsol permittivity and Born charges by perturbation theory in VASP, 3 runs (34 atoms): 1,776 to 3,519 s each on 32 vCPUs (AMD EPYC, Intel Xeon).", "r²SCAN+rVV10 forces on displaced atoms in VASP, 10 runs (34 atoms): 529 to 1,453 s each on 32 vCPUs (AMD EPYC, Intel Xeon).", "r²SCAN+rVV10 relaxation in VASP (20 atoms): 2,019 s on 16 vCPUs (AMD EPYC).", "r²SCAN+rVV10 relaxation under constant forces in VASP (34 atoms): 1,574 s on 32 vCPUs (AMD EPYC).", "r²SCAN+rVV10 levels on a fine mesh in VASP (34 atoms): 411 s on 32 vCPUs (AMD EPYC).", "PBEsol relaxation under constant forces in VASP (34 atoms): 766 s on 32 vCPUs (AMD EPYC).", "PBEsol levels on a fine mesh in VASP, 3 runs (34 atoms): 298 to 309 s each on 32 vCPUs (AMD EPYC).", "LDA relaxation in VASP, 2 runs (34 atoms): 377 to 623 s each on 32 vCPUs (AMD EPYC).", "LDA forces on displaced atoms in VASP, 7 runs (34 atoms): 224 to 1,421 s each on 32 vCPUs (AMD EPYC, Intel Xeon).", "LDA relaxation in VASP (20 atoms): 934 s on 16 vCPUs (Intel Xeon).", "LDA permittivity and Born charges by perturbation theory in VASP (34 atoms): 1,442 s on 32 vCPUs (AMD EPYC).", "LDA relaxation under constant forces in VASP (34 atoms): 1,023 s on 32 vCPUs (AMD EPYC).", "LDA levels on a fine mesh in VASP (34 atoms): 143 s on 32 vCPUs (Intel Xeon).", "HSE06 single point in VASP, 2 runs (34 atoms): 1,292 to 1,611 s each on 32 vCPUs (AMD EPYC).", "dielectric-dependent hybrid single point in VASP (34 atoms): 1,127 s on 32 vCPUs (AMD EPYC)."]}